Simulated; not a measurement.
{"formula": "Rb2CeBr8", "space_group": "C2/m", "property": "spin–orbit splittings at the band edges", "method": {"name": "r²SCAN with spin–orbit coupling", "program": "dft", "known_error": "In our tests on 11 semiconductors with no atom heavier than tellurium, r²SCAN's split-off energies were typically 5% under the measured ones (in Carrier and Wei, arXiv:cond-mat/0403409), while its gaps are usually too narrow, and its spin splittings have had only one test against measurement (Sakano et al., arXiv:1205.3005)."}, "notes": ["The bands, and so the gap, were made self-consistent with spin–orbit coupling, with no atom moved.", "The crystal has an inversion, which with time reversal keeps every level twofold, so no band's spins are split.", "Coordinates of k are in the reciprocal axes of the conventional cell.", "The remaining notes are on the crystal's structure and ground state.", "r²SCAN leaves the 4f electron of trivalent Ce at the Fermi level, which can make an insulator a metal. A partly filled 4f shell has several states in r²SCAN, and a calculation can end in one that is up to 0.1 eV per atom above the lowest."], "caution": "The crystal's structure or ground state is in some doubt; see the notes after the results.", "structure": {"cell": {"a": 11.42, "b": 10.981, "c": 8.314, "beta": 121.68}, "sites": [["Rb", "4i", 0.2093, 0, 0.6189], ["Ce", "2a", 0, 0, 0], ["Br", "4i", 0.284, 0, 0.2748], ["Br", "4i", 0.4384, 0, 0.0816], ["Br", "8j", 0.0303, 0.1719, 0.7781]], "relaxed_in": "r²SCAN+rVV10", "starting_structure": "a calculated one from the Alexandria database"}, "values": {"r²SCAN_gap_without_the_coupling_eV": 1.0, "r²SCAN_gap_with_the_coupling_eV": 0.92, "valence_top_at": "zone-boundary point k = (0, 1, 0)", "conduction_bottom_at": "zone-boundary point k = (0, 1, 0)", "valence_spin_splitting_meV": 0, "valence_spin_splitting_coefficient_α_eV_Å": 0, "conduction_spin_splitting_meV": 0, "conduction_spin_splitting_coefficient_α_eV_Å": 0}, "ground_state": {"method": "r²SCAN+rVV10", "program": "dft", "energy_above_hull_meV_per_atom": 72, "magnetic_order": "none"}, "notes_on_the_results": {"notes": ["Without the coupling, the conduction edge at the zone-boundary point k = (0, 1, 0) has three levels within 156 meV. With it, the second pair of levels there lies 162 meV higher than the first, and the third 250 meV higher. The closest fit to one threefold level has a split-off energy of 160 meV. That doesn't count as a value, since they may be unrelated f levels of Ce.", "Without the coupling, the valence edge isn't a threefold level that lies clear of the other bands, so it gets no split-off energy.", "The remaining notes are on the crystal's structure and ground state.", "At its size, the gap in r²SCAN+rVV10 is typically 20 to 40% too narrow, by our tests, and can be under half the real one.", "Its Ce comes out tetravalent, with no moment, which is doubtful in a compound without N, O, F or Cl: in our tests Ce was trivalent in all 30 such compounds that had a gap and a measured structure, though most of their formulas ask for that. So the real crystal, if it exists, may have moments on Ce, and then a narrower gap or none, whatever the method's usual error."]}, "run_times": {"this_property": ["r²SCAN single point, 2 runs (11 atoms): 5 s (24 k-points) and 30 s (100 k-points) on 4 vCPUs.", "r²SCAN single point with band energies (11 atoms, 24 k-points, bands at 69 k-points): 21 s on 16 vCPUs (Intel Xeon).", "r²SCAN single point with band energies (11 atoms, 24 k-points, bands at 22 k-points): 8 s on 4 vCPUs (AMD EPYC).", "r²SCAN+SOC single point with band energies (11 atoms, 24 k-points, with a search for the band edges over many further k-points): 19 s on 16 vCPUs (Intel Xeon).", "Together these used 14 vCPU-minutes."]}}